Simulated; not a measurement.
{"property": "binding of a point defect to a dislocation", "host": "CdTe", "host_structure": "zinc-blende", "dislocation": "Frank partial of interstitial type", "burgers_vector": "1/3⟨111⟩, 3.79 Å long", "line": "⟨110⟩", "fault_plane": "{111}", "core": "Cd core", "form": "a bonding that the learned potential proposed", "defect": "F in place of Te", "series": ["Substitutes for Te, and its vacancy, at the Frank partial of interstitial type (Cd core) in CdTe, by defect", "F in place of Te at the dislocations of CdTe, by dislocation"], "definition": "The defect's energy in the perfect crystal less that at its best place found at the core, each over the same cell without it, so that a positive value means attraction. The defect is defined by the atoms added and removed, and may take any shape. The main value has the Fermi level 65% of the way up each method's own gap, which is about as near to the middle as the clean cores stay neutral in HSE06, and on each side the charge that HSE06 makes stable there, among those found. The cores' own bands keep their filling.", "cell": "A periodic cell of 624 atoms, 18.5 Å long along the line, has two straight dislocations of opposite sign, joined by a ribbon of extrinsic stacking fault. Each lies 24 Å from the nearest other, and the cell was strained to cancel its mean stress, except along the line. The two cores are chemically unlike, and can carry opposite charges, which shifts each one's electrostatic potential. One dislocation takes the defect.", "method": "Plane-wave PAW DFT in our DFT code, at 0 K, with no vibrations or spin–orbit coupling. Every run has a cutoff of 330 eV (the middle of its fade, and below the program's default for many elements), with our DFT code's larger frozen core for Cd and Te, and Gaussian smearing of 0.01 eV. r²SCAN relaxed the structures, at its own lattice. The values in HSE06 and a dielectric-dependent r²SCAN hybrid (13.3% exact exchange, which is 1/ε∞ in r²SCAN) are single points on those. Each supercell's energy follows our DFT code's search for lower electronic states, magnetic ones included. The reference is a perfect supercell of 576 atoms with the same length along the line. Forces are under 0.02 eV/Å, at the k-point (¼, ¼, ¼). Charged cells have Kumagai and Oba's correction, with r²SCAN's static permittivity (a mean of 10.7), and the two cells are aligned by the potential at the atoms farthest from the cores. A charge counts only where our own test finds its carriers bound to the defect, and not spread through the cell or along a core. A carrier that only a hybrid's own relaxation would trap is missed.", "search": "At the core the learned potential PET-MAD made 62 relaxations, from unlike sites and from random leaps. At each charge of the main search another learned potential relaxed 42 starts. DFT relaxed 35 structures: the lowest of those and some sites picked for their strain or bonding, and at other charges its own lowest and some with a bond opened. The perfect crystal was searched likewise, with 13 in DFT.", "known_errors": "This kind of calculation missed its small check against measurements. In Si, r²SCAN binds neutral O 44% and neutral B 90% more strongly than measured, and neutral Au 53% more weakly, though measurements average over sites. A weaker check of sites, mostly against images of nitride alloys, passed with 9 of 10: in eight cases in GaN, AlN and diamond (four from one experiment) r²SCAN puts the solute on the observed side of the core, as its size alone would, and in GaN it picks the dislocation that gathers more Al, but not the one that gathers more Mg. Binding energies in other hosts, and the charge levels, are unchecked. In 15 repeats, a cell with 1.8 times the atoms changed r²SCAN's binding by 0.025 eV (3%) on average, and by up to 0.08 eV (20%) for a charged dopant in GaAs. In 5, a longer line changed it by 0.016 eV (1%) on average. In 29 random cases, two searches from different seeds, one twice as wide and neither with exchanges of atoms, gave main values within 0.05 eV in 25. For a vacancy and an interstitial in SiC they differed by 0.6 and 0.7 eV (19 and 66%). In 6 cases the energy at some charge differed by over 0.1 eV, so the other charges and the levels are less sure. On 67 bindings in 14 semiconductors, r²SCAN in VASP differed by 0.024 eV (2%) on average, and at most by 0.18 eV (43%), for Cu in InP. That leaves out five in which VASP ended in another spin state, and those in which it gave no value. In 58 tests of r²SCAN, PBEsol and RPBE on small cells, these settings gave forces within 0.5% of those at 600 eV with the default cores.", "doubts": ["A charged defect's binding here includes the electrostatic potential of a charged line, which depends on the distance to the other core, and in a real crystal on its screening.", "Some of these results are doubtful; see the notes after them."], "charge": {"at_the_core": 1, "in_the_perfect_crystal": 1}, "binding_energy_eV": {"r²SCAN": 0.98, "HSE06": 0.85, "dielectric-dependent r²SCAN hybrid": 0.9}, "agreement": "All find attraction. They span 0.13 eV, or 14% of their mean size.", "by_charge": {"+3": {"r²SCAN at the core": "3 Cd at 2.30–2.34 Å, 0.0 μB", "r²SCAN in the perfect crystal": "not calculated"}, "+2": {"r²SCAN at the core": "3 Cd at 2.30–2.34 Å, 1.0 μB", "r²SCAN in the perfect crystal": "not calculated"}, "+1": {"r²SCAN at the core": "3 Cd at 2.29–2.37 Å, 0.0 μB", "r²SCAN in the perfect crystal": "2 Cd at 2.21 Å, 0.0 μB", "binding_eV": {"r²SCAN": 0.98, "HSE06": 0.85}}, "0": {"r²SCAN at the core": "3 Cd at 2.22–2.42 Å, 1.0 μB, and metastable, as freeing carriers to a band gains 0.23 eV", "r²SCAN in the perfect crystal": "3 Cd at 2.37 Å, 0.9 μB, and metastable, as freeing carriers to a band gains 0.30 eV"}, "−1": {"r²SCAN at the core": "3 Cd at 2.19–2.42 Å, 0.0 μB", "r²SCAN in the perfect crystal": "2 Cd at 2.20 Å, 0.0 μB", "binding_eV": {"r²SCAN": 0.84, "HSE06": 0.96}}, "−3": {"r²SCAN at the core": "changes the other dislocation's bonds, probably by passing carriers to it", "r²SCAN in the perfect crystal": "leaves electrons in a band"}}, "charge_levels": {"about": "Transitions between the charges that count, in eV above the perfect crystal's valence edge, so with no shallow, hydrogen-like ones. HSE06 has only the charges that r²SCAN makes stable, or nearly so, in or near its gap, at the core or in the crystal. The core's are given only within the window in which the clean core stays neutral, as judged by the clean array's bands and by opening or forming a bond to trap two carriers, with like trials of one.", "r²SCAN": {"crystal's_gap": 1.17, "in_the_perfect_crystal": {"+1/−1": 1.07}, "window": [0.67, 1.15], "at_the_core": {"+3/+1": 0.72}, "binding_eV_with_the_Fermi_level_at_the_window's_ends": [1.07, 0.84]}, "HSE06": {"crystal's_gap": 1.52, "in_the_perfect_crystal": {"+1/−1": 1.46}, "window": [0.93, 1.49], "at_the_core": {"+3/+1": 0.98, "+1/−1": 1.4}, "binding_eV_with_the_Fermi_level_at_the_window's_ends": [0.94, 0.96]}}, "by_place": {"about": "r²SCAN's binding at each unlike place that it relaxed, with the charge +1 there and in the perfect crystal.", "columns": ["x from the core's middle (Å)", "y", "the clean site's volume (% over the crystal's)", "nearest atoms", "binding (eV)"], "rows": [[3.2, -3.2, -0.3, "3 Cd at 2.29–2.37 Å", 0.98], [3.2, -3.2, -0.3, "3 Cd at 2.29–2.37 Å", 0.97], [3.0, -3.3, -0.3, "2 Cd at 2.20–2.21 Å", 0.92], [4.4, 0.4, -9.7, "3 Cd at 2.32–2.36 Å", 0.91], [-2.0, -1.5, 2.9, "2 Cd at 2.18–2.19 Å", 0.56], [-1.0, -2.7, 2.9, "3 Cd at 2.24–2.68 Å", 0.56], [3.2, -3.3, -0.3, "3 Cd at 2.30–2.33 Å", 0.32], [-0.9, -2.9, 2.9, "3 Cd at 2.20–2.47 Å", 0.3], [-2.9, 3.7, 6.2, "2 Cd at 2.18–2.22 Å", 0.18], [12.1, -10.3, 0.1, "2 Cd at 2.22 Å", -0.02, "between the dislocations"]]}, "structures_in_r²SCAN": {"about": "Of the main states. Atoms are given in Å from the guest, with z along the line, and at the core y normal to {111}. The crystal's nearest neighbours are 2.84 Å apart. A Löwdin charge depends on its basis, and suits only a comparison of the two places.", "clean_core": {"period_ang": 4.64, "in_9.27_ang_of_line": {"rings_of_3_4_5_or_7_atoms": {"5": 2, "7": 4}, "atoms_without_their_four_usual_neighbours": {"Cd bonded to 1 Cd and 2 Te": 4}}, "shortest_and_longest_bonds_ang": {"Cd–Te": [2.79, 2.97], "Cd–Cd": [2.66, 2.66]}, "least_and_greatest_bond_angle_deg": [76, 154]}, "at_the_core": {"ang_from_the_core's_middle": 4.5, "side": "the extra half-plane's (compressed)", "clean_site's_Voronoi_volume_percent_over_the_crystal's": -0.3, "clean_site's_neighbours": {"Cd": 4}, "electron's_potential_energy_at_the_clean_site_over_the_far_atoms'_eV": 0.36, "nearest_atoms": "3 Cd at 2.29–2.37 Å", "ang_off_its_site": 0.94, "host_atoms_that_moved_over_0.3_bonds": 2, "Lowdin_charge_e": -0.76, "moment_added_to_the_cell_muB": 0.0, "charge_correction_eV": 0.06, "atoms": ["F 0.00 0.00 0.00", "Cd -0.73 -2.17 0.06", "Cd 0.69 0.82 2.09", "Cd 0.64 0.89 -2.11", "Te 3.26 0.01 -2.26", "Te 3.32 0.00 2.26", "Te 0.37 -3.29 -2.30", "Te 0.40 -3.32 2.38", "Te 0.13 3.61 -2.16", "Te -3.56 -2.33 0.15", "Te 0.35 3.59 2.29", "Te -0.84 0.31 4.42", "Cd -2.72 3.55 -1.19", "Te -0.77 0.35 -4.56", "Cd 4.62 1.01 -0.01", "Cd 3.15 -2.80 -2.29", "Cd 3.18 -2.81 2.37", "Cd 1.64 4.61 0.00", "Cd -2.32 4.15 1.39"]}, "in_the_perfect_crystal": {"nearest_atoms": "2 Cd at 2.21 Å", "ang_off_its_site": 0.9, "host_atoms_that_moved_over_0.3_bonds": 0, "Lowdin_charge_e": -0.77, "moment_added_to_the_cell_muB": 0.0, "charge_correction_eV": 0.07, "atoms": ["F 0.00 0.00 0.00", "Cd -1.45 0.47 -1.60", "Cd 2.11 0.47 0.44", "Te -0.32 -0.53 -3.99", "Te 2.26 3.28 0.62", "Te -1.67 3.28 -1.65", "Te 3.61 -0.53 -1.73", "Cd -0.37 -3.99 0.63", "Cd -2.01 0.65 3.47", "Te 3.48 -0.49 2.80", "Te -4.17 -0.49 -1.60", "Cd 0.98 4.28 -1.71", "Cd 2.35 0.43 -4.08", "Te -1.70 3.34 2.95", "Te 1.01 -4.32 -1.75"]}}, "notes_on_the_results": {"doubts": ["Atoms over two bonds from the defect moved by up to 1.2 Å, so the core has shifted or been rebuilt, and the value holds for one defect in each 19 Å of line."]}, "run_times": ["r²SCAN relaxation of the host alone in the dipole's cell, with a search for lower electronic states, in our DFT code (624 atoms): 90 s on one H100.", "a search of a defect's sites and shapes, with the learned potential PET-MAD, 2 runs (576 to 624 atoms): 193 to 416 s each on 16 vCPUs (AMD EPYC 9755).", "r²SCAN relaxation of the defect in the dipole's cell, with a search for lower electronic states, in our DFT code, 35 runs (624 atoms): 90 to 469 s each on one H100.", "relaxations with a learned potential, and not DFT, 10 runs (576 to 624 atoms): 3 to 14 s each on one shared H100.", "r²SCAN relaxation of the host after the guest has left, in the dipole's cell, with a search for lower electronic states, in our DFT code, 9 runs (624 atoms): 104 to 169 s each on one H100.", "HSE06 single point of the defect in the dipole's cell, with a search for lower electronic states, in our DFT code, 3 runs (624 atoms): 205 to 216 s each on one H100.", "HSE06 single point of the host alone in the dipole's cell, with a search for lower electronic states, in our DFT code (624 atoms): 216 s on one H100.", "r²SCAN relaxation of carriers that the clean core traps, in the dipole's cell, with a search for lower electronic states, in our DFT code, 7 runs (624 atoms): 167 to 563 s each on one H100.", "HSE06 single point of carriers that the clean core traps, in the dipole's cell, with a search for lower electronic states, in our DFT code, 2 runs (624 atoms): 215 to 216 s each on one H100.", "dielectric-dependent r²SCAN hybrid single point of the defect in the dipole's cell, with a search for lower electronic states, in our DFT code (624 atoms): 319 s on one H100.", "dielectric-dependent r²SCAN hybrid single point of the host alone in the dipole's cell, with a search for lower electronic states, in our DFT code (624 atoms): 301 s on one H100.", "r²SCAN relaxation of the host alone in the perfect supercell, with a search for lower electronic states, in our DFT code (576 atoms): 61 s on one H100.", "r²SCAN relaxation of the defect in the perfect supercell, with a search for lower electronic states, in our DFT code, 13 runs (576 atoms): 72 to 186 s each on one H100.", "HSE06 single point of the defect in the perfect supercell, with a search for lower electronic states, in our DFT code, 2 runs (576 atoms): 173 to 190 s each on one H100.", "HSE06 single point of the host alone in the perfect supercell, with a search for lower electronic states, in our DFT code (576 atoms): 135 s on one H200.", "dielectric-dependent r²SCAN hybrid single point of the defect in the perfect supercell, with a search for lower electronic states, in our DFT code (576 atoms): 256 s on one H100.", "dielectric-dependent r²SCAN hybrid single point of the host alone in the perfect supercell, with a search for lower electronic states, in our DFT code (576 atoms): 201 s on one H200."]}